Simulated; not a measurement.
{"step": "C2H6* → 2 CH3*", "face": "NiSi₂(111)", "about": "Part of a network of reactions for the thermal atomic layer deposition of NiSi2 on itself. The slab was cut from the crystal at rev-vdW-DF2's lattice (a = 5.437 Å), and is 10.9 Å thick, with its lowest 50% of atoms held and Si outermost. In rev-vdW-DF2 it had the lowest surface energy of 18 endings of 9 low-index faces that aren't polar, each in its smallest cell, at chemical potentials midway between those of the film's equilibria with its two neighbouring solids. In rev-vdW-DF2's tests of this slab with Cl, CO and an adatom, a finer k-mesh than the energies' moved an energy of adsorption by up to 0.02 eV (2.5%), a wider cell (where the site was the same) by 0.009 eV (1.1%), and more held layers by 0.01 eV (1.2%), where the percentages are of those energies' mean size.", "method": "Plane-wave PAW DFT in our DFT code. rev-vdW-DF2 made the structures and vibrations, from starts that learned potentials proposed, and r²SCAN+rVV10, optB88-vdW and RPBE are single points on those structures. optB88-vdW is close kin to rev-vdW-DF2, so their agreement shows little, and RPBE has no dispersion, so it binds large fragments too weakly. A star marks what is adsorbed. Each fragment is alone in its cell on a clean face, where a film that grows is crowded and rough. Energies are electronic, with no zero-point energy unless they say so. The slab is Ni36Si72, with its lowest 54 atoms held, in a cell of 1.15 nm² by 27.5 Å, with a dipole correction. Its k-mesh is 2×2 shifted for structures and 3×3 shifted for energies, which are extrapolated from a Gaussian smearing of 0.2 eV. Each energy had a search for lower electronic states. rev-vdW-DF2's also tested for a magnet, and the other methods have spin only where it found one. Wavenumbers are with the slab held still, so by the reduced mass the stretch of a bond to one of its atoms is too low, by up to about half where that atom is much the lighter. Reactants and products are each at their lowest found, and apart, from runs that aren't among those timed here. Free molecules and solids were relaxed in rev-vdW-DF2 too, in cells and meshes of their own, and each method has one cutoff for them and the slab. Atoms count as bonded within 1.22 times the sum of their covalent radii plus 0.1 Å, and hollows of different stacking aren't told apart.", "search": "The learned potential PET-MAD began 18 scans and 40 guesses with the bonds half made, and refined the lowest, which it also tried at 24 other places. Another learned potential climbed from 32 copies of the lowest tops. DFT tried 1 of the lowest paths, and a lower one may exist. Moves between sites and conformers are taken to be faster than the step. One calculator jumped between all these structures, which is the likely cause of any warning on its trajectory's energy.", "known_errors": ["Against 15 barriers of small molecules on Ru, Rh, Ir and NiAl, derived from measurements (three are those of functionals that match molecular beams, one of them RPBE), the mean absolute error was 0.41 eV (46% of the mean size) in rev-vdW-DF2, 0.50 (55%) in r²SCAN+rVV10, 0.35 (39%) in optB88-vdW and 0.16 (18%) in RPBE. On average rev-vdW-DF2 put the 7 from the gas 0.56 eV (77%) too low, the 5 splittings on the surface 0.29 eV (31%) too low and the 3 recombinations 0.28 eV (22%) too high. In rev-vdW-DF2, 29 differences between them of over 0.2 eV (0.87 on average) were 58% off, and 86% had the right sign. So rev-vdW-DF2 missed our pass mark (0.2 eV and 25%, with differences under 50% off and 85% right in sign). RPBE met it. Trends between faces are barely tested. No measured case had a halogen, a precursor or a large ligand, or was on Mo or a silicide.", "A random 162 steps were searched again on PET-MAD alone, about three times as hard and from another seed. In rev-vdW-DF2 its top was over 0.1 eV lower (about 14% of a typical barrier) in 24, and that much higher in 11. Only 10 of the lower ones were converged saddles that lead to the products, and those were at most 0.5 eV lower.", "As a test of the program alone, VASP made r²SCAN+rVV10 single points on the same structures for 1099 steps of smaller fragments without spin. Its barriers differed from our DFT code's by a mean 0.004 eV (0.6% of their mean size), and by at most 0.03."], "outcome": "The top is a saddle that was converged on DFT's forces, with a negative curvature along its mode. DFT relaxations from its two sides gave the structures before and after it. Those could stop at 0.05 eV/Å, so either may be a shelf and no true minimum.", "top_above_the_reactants_eV": {"rev-vdW-DF2": 2.18, "r²SCAN+rVV10": 2.07, "optB88-vdW": 2.18, "RPBE": 2.21, "range": "0.14 eV, 6% of their mean size (0.11 eV without RPBE)"}, "top_above_the_free_molecule_eV": {"rev-vdW-DF2": 1.98, "r²SCAN+rVV10": 1.86, "optB88-vdW": 1.92, "RPBE": 2.32, "range": "0.46 eV, 23% of their mean size (0.12 eV without RPBE)", "signs": "agree"}, "reaction_energy_eV": {"rev-vdW-DF2": -1.0, "r²SCAN+rVV10": -1.31, "optB88-vdW": -1.0, "RPBE": -0.77, "range": "0.54 eV, 53% of their mean size (0.31 eV without RPBE)", "signs": "agree"}, "rates": {"about": "By transition-state theory, at kT/h over the highest in free energy of the top and the two sides, with no tunnelling, diffusion or count of equivalent paths. Where two fragments meet, a constant is per site, and is to be multiplied by both coverages. The adsorbate's atoms vibrate harmonically on a rigid slab, with imaginary modes and those under 50 cm⁻¹ raised to that, which understates the entropy of what is loosely bound.", "°C": [200, 300, 400], "forward": {"rev-vdW-DF2_zero_point_change_to_the_top_eV": -0.13, "rev-vdW-DF2_prefactor_over_the_top_at_300_°C_per_s": "1.3e+12", "log10_rate_constant_per_s": {"rev-vdW-DF2": [-9.8, -5.9, -3.1], "r²SCAN+rVV10": [-8.6, -4.9, -2.3], "optB88-vdW": [-9.8, -5.9, -3.1], "RPBE": [-10.1, -6.1, -3.3], "range": [1.5, 1.2, 1.0], "range_without_RPBE": [1.2, 1.0, 0.8]}}, "backward": {"rev-vdW-DF2_zero_point_change_to_the_top_eV": -0.06, "rev-vdW-DF2_prefactor_over_the_top_at_300_°C_per_s": "6.6e+13", "log10_rate_constant_per_s": {"rev-vdW-DF2": [-19.6, -13.7, -9.5], "r²SCAN+rVV10": [-21.7, -15.4, -11.0], "optB88-vdW": [-19.6, -13.7, -9.5], "RPBE": [-17.4, -11.9, -8.0], "range": [4.3, 3.5, 3.0], "range_without_RPBE": [2.1, 1.7, 1.5]}}, "from_the_gas": {"about": "Of an ideal gas that is trapped at every collision, and then either leaves or takes this step, on 15 sites a nm².", "collisions_per_site_and_s_at_10_Pa": [15000.0, 13000.0, 12000.0], "log10_chance_per_collision": {"rev-vdW-DF2": [-21.9, -18.2, -15.5], "r²SCAN+rVV10": [-20.6, -17.1, -14.6], "optB88-vdW": [-21.3, -17.7, -15.1], "RPBE": [-25.6, -21.2, -18.1], "range": [5.0, 4.1, 3.5], "range_without_RPBE": [1.3, 1.1, 0.9]}}}, "in_rev-vdW-DF2": {"apart": {"C2H6*": "no bond to the slab", "CH3*": "C to 1 Si"}, "along_the_path": {"before": {"eV_against_the_top_on_the_structures_mesh": -2.1, "parting_C1–C5_Å": 1.53, "bonded": "no bond to the slab"}, "top": {"eV_against_the_top_on_the_structures_mesh": 0.0, "parting_C1–C5_Å": 2.24, "bonded": "C to 1 Si"}, "after": {"eV_against_the_top_on_the_structures_mesh": -0.5, "parting_C1–C5_Å": 3.6, "bonded": "C to 1 Si"}}, "at_the_top": {"bonds_to_the_slab_Å": {"C5–Si(s)": [2.07]}, "own_bonds_Å": {"C1–H2": 1.09, "C1–H3": 1.09, "C1–H4": 1.09, "C5–H6": 1.09, "C5–H7": 1.09, "C5–H8": 1.09}, "bader_charge_e": -0.22, "bader_charges_e": {"C1": -0.06, "H2": 0.04, "H3": 0.04, "H4": 0.04, "C5": -0.47, "H6": 0.06, "H7": 0.06, "H8": 0.06}, "work_function_eV": {"clean": 4.74, "with_it": 4.17}, "moment_of_the_cell_μB": 0.54, "largest_move_of_a_slab_atom_Å": 0.03, "wavenumbers_cm-1": "758i 38 52 104 175 178 215 217 588 588 864 915 915 931 1331 1334 1381 1382 2961 3015 3126 3127 3177 3177", "structure_Å": "C1 0.00 0.00 4.32; H2 -0.91 0.57 4.51; H3 0.95 0.50 4.51; H4 -0.04 -1.07 4.51; C5 0.01 0.00 2.08; H6 0.94 -0.55 2.25; H7 0.02 1.08 2.24; H8 -0.93 -0.52 2.24; Si(s) 0.02 0.00 0.01"}}, "notes": ["In RPBE the reactant lies above the free molecule at this structure, so that method's rates here mean little.", "No barrier was sought between the gas and its adsorbed state."], "run_times": ["a search for a fragment's poses with the learned potential PET-MAD (116 atoms): 262 s on 16 vCPUs (AMD EPYC).", "a search for a step's saddles with the learned potential PET-MAD (116 atoms): 2,644 s on 16 vCPUs (AMD EPYC).", "rev-vdW-DF2 search for a saddle and its ends in our DFT code, with the learned potential PET-MAD choosing the steps, 2 runs (116 atoms): 556 to 807 s each on 16 vCPUs (AMD EPYC).", "rev-vdW-DF2 relaxation of a slab in our DFT code (108 atoms): 33 s on 16 vCPUs (AMD EPYC).", "rev-vdW-DF2 single point on a slab in our DFT code, with a search for lower electronic states, 3 runs (108 to 116 atoms): 26 to 590 s each on 16 vCPUs (AMD EPYC).", "r²SCAN+rVV10 single point on a slab in our DFT code, with a search for lower electronic states (108 atoms): 128 s on 16 vCPUs (AMD EPYC).", "optB88-vdW single point on a slab in our DFT code, with a search for lower electronic states (108 atoms): 47 s on 16 vCPUs (AMD EPYC).", "RPBE single point on a slab in our DFT code, with a search for lower electronic states (108 atoms): 45 s on 16 vCPUs (AMD EPYC).", "searches for saddles and their ends with a learned potential, and not DFT (116 atoms): 20 s on one shared H100.", "r²SCAN+rVV10 single point on a slab in our DFT code, with a search for lower electronic states, 2 runs (116 atoms): 259 to 929 s each on 32 vCPUs (AMD EPYC, Intel Xeon).", "optB88-vdW single point on a slab in our DFT code, with a search for lower electronic states, 2 runs (116 atoms): 223 to 419 s each on 32 vCPUs (AMD EPYC, Intel Xeon).", "RPBE single point on a slab in our DFT code, with a search for lower electronic states, 2 runs (116 atoms): 104 to 1,307 s each on 32 vCPUs (AMD EPYC, Intel Xeon).", "rev-vdW-DF2 force constants of an adsorbate by finite differences in our DFT code, 4 runs (116 atoms): 328 to 953 s each on 16 vCPUs (AMD EPYC).", "rev-vdW-DF2 single point on a slab in our DFT code, with a search for lower electronic states (116 atoms): 232 s on 32 vCPUs (AMD EPYC)."]}